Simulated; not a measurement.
{"formula": "SrSe", "space_group": "Fm-3m", "property": "the elastic constants, and the bulk, shear and Young's moduli, in a hybrid", "method": {"name": "small strains in a hybrid, starting from the crystal as relaxed in r²SCANh", "program": "dft", "run_in": "r²SCANh", "as_run": ["The DFT code strained the relaxed crystal in r²SCANh. Its stresses are corrected for a coarse k-mesh by runs of r²SCAN."], "in_general": "The crystal is strained slightly along each independent direction, in the hybrid that relaxed it and its own magnetic order. Each cell's atoms are relaxed on a coarse k-mesh, and r²SCAN's change of stress on a fine one corrects for that, except in a magnetic or correlated insulator, or where a strain nearly closes r²SCAN's gap. The moduli are Hill's means at 0 K. The DFT code relaxes the crystal and each strained cell's atoms, and gives the stresses. Our own scripts combine them and fit the constants."}, "notes": ["The DFT code strained the relaxed crystal in r²SCANh. Its stresses are corrected for a coarse k-mesh by runs of r²SCAN."], "values": {"bulk_modulus_in_GPa": 45, "shear_modulus_in_GPa": 30, "Young's_modulus_in_GPa": 75}, "structure": {"cell": {"a": 6.268}, "sites": [["Sr", "4a", 0, 0, 0], ["Se", "4b", 0.5, 0.5, 0.5]], "relaxed_in": "r²SCANh", "starting_structure": "a measured one from the Crystallography Open Database"}, "notes_on_the_results": {"notes": ["Elastic constants in GPa (atoms relaxed under strains of about 1%): C₁₁ = 105, C₁₂ = 15.7, C₄₄ = 23.3.", "A polycrystal, by Hill's mean: bulk modulus 45.5 GPa, shear modulus 30.4 GPa, Young's modulus 74.5 GPa, Poisson's ratio 0.23.", "Held at the hybrid's lattice and not its own, and with its atoms relaxed, r²SCAN gives a bulk modulus of 45.4 GPa and a shear modulus of 30.1 GPa."]}, "run_times": {"this_calculation": ["r²SCAN relaxation in a fixed cell for the elastic constants, 3 runs (2 atoms, 7×7×7 k-mesh, 1 step): 2 to 3 s each on 4 vCPUs (AMD EPYC), summing to 8 s.", "r²SCANh relaxation in a fixed cell for the elastic constants, 2 runs (2 atoms, 5×5×5 k-mesh, 1 step): 8 to 13 s each on 16 vCPUs (AMD EPYC).", "r²SCAN single point for the elastic constants, 4 runs (2 atoms): from 1 s (5×5×5 k-mesh) to 3 s (7×7×7 k-mesh) on 4 vCPUs, summing to 7 s.", "Together these used 6.6 vCPU-minutes."]}}